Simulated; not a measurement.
{"formula": "Tl2H2S", "space_group": "C2/m", "property": "refractive index and optical absorption", "method": {"name": "r²SCAN+rVV10 by independent particles, moved to HSE06's gap, without excitons, local fields, phonons or spin–orbit coupling", "program": "dft", "known_error": "In our tests on 54 crystals with direct gaps over 1.2 eV, it missed the refractive index measured below the gap by 3% on average, while Abbe numbers were about a quarter too high, and absorption near the edge was often only half the measured."}, "notes": ["Local fields would lower the index and the absorption most for light polarised perpendicular to its layers. In our tests on four layered semiconductors, that index less the one within the layers was 0.2 to 0.6 too high, so a large birefringence may be half the real one, and a small one many times too small or of the wrong sign. If p, d or f levels of Tl form a band edge, spin–orbit coupling mixes them, which can shrink the spread between polarisations.", "The onsets share the error of HSE06's gap. In our tests on 150 semiconductors to which it gave 1 to 4 eV, HSE06 missed the measured gap by 0.3 eV on average, and was up to about 1 eV too narrow in ionic ones.", "Coordinates of k are in the reciprocal axes of the conventional cell.", "The remaining notes are on the crystal's structure and ground state.", "The gap in r²SCAN+rVV10 is typically 20 to 30% too narrow, by our tests.", "With spin–orbit coupling a gap in r²SCAN+rVV10 is usually too narrow, so it needn't be nearer the real one than the gap without."], "caution": "Some of these results are doubtful; see the notes after them.", "values": {"refractive_index_at_long_wavelengths": 2.44, "electronic_permittivity": 5.94, "refractive_index_at_589_nm": 2.92, "refractive_index_at_589_nm_by_polarisation": {"nearly perpendicular to the ab plane": 2.54, "along b": 3.09, "at 4° from a": 3.1}, "birefringence_at_long_wavelengths": 0.173, "birefringence_at_589_nm": 0.557, "abbe_number": null, "onset_of_direct_absorption_at_1_per_μm_eV": 1.97, "onset_above_band_gap_eV": 0.36, "onset_of_direct_absorption_at_10_per_μm_eV": 3.04, "direct_absorption_at_589_nm_per_μm": 5.2, "efficiency_of_an_ideal_solar_cell_0.5_μm_thick_by_direct_absorption_percent": 18.3}, "structure": {"cell": {"a": 6.895, "b": 3.986, "c": 9.838, "beta": 101.73}, "sites": [["Tl", "4i", 0.2803, 0, 0.8186], ["H", "4i", 0.4741, 0, 0.5298], ["S", "2a", 0, 0, 0]], "relaxed_in": "r²SCAN+rVV10", "starting_structure": "a calculated one from the Alexandria database"}, "ground_state": {"method": "r²SCAN+rVV10", "program": "dft", "energy_above_hull_meV_per_atom": 49, "magnetic_order": "none"}, "notes_on_the_results": {"notes": ["Every transition is moved up by 0.27 eV, which makes the least direct gap 1.95 eV, as in HSE06. The band gap in HSE06 is 1.61 eV, and without phonons nothing is absorbed between the two.", "The transition across r²SCAN+rVV10's least direct gap, at the zone-boundary point k = (1, 0, −0.5), is allowed: its Kane energy 2|p|²/m is 1.83 eV, as a mean over polarisations.", "Some polarisation reaches 1 per μm at 1.95 eV, and at 2.77 eV all of them do, a spread of 0.82 eV. The first polarisation lies along a and the last perpendicular to the ab plane, 90° apart.", "Up to 9 eV, the mean ε₂, smoothed by 0.1 eV, has peaks of 2.1 at 2.3 eV, 8.1 at 3.7 eV, 14 at 4.8 eV and 3.3 at 7.8 eV.", "Light of 589 nm lies above the direct gap, so the index there is the real part of a complex one, which we haven't tested and which can change fast with the wavelength. The mean index doesn't rise from 656 nm to 486, where it is 2.79 and 2.74, so it has no Abbe number.", "Sunlight (AM1.5G) offers 25.3 mA/cm² above the band gap of 1.61 eV, of which a film 500 nm thick on a mirror, with no reflection at its front, absorbs 15.3 by direct transitions. With only the radiative loss of a perfect absorber with that gap, a film's efficiency would be 18.3%. With so indirect a gap a real film also absorbs with a phonon's help, as silicon does, and could be far more efficient.", "Spin–orbit coupling, which is left out, narrows the least direct gap by 0.14 eV, and may move the onsets by as much."]}, "run_times": {"this_property": ["HSE06 single point (5 atoms, 120 k-points): 16 s on 16 vCPUs (Intel Xeon).", "r²SCAN+rVV10 single point with independent-particle optics (5 atoms, 144 k-points, 42 bands, k·p interpolation between the k-points): 17 s on 4 vCPUs (AMD EPYC).", "r²SCAN+rVV10 single point with independent-particle optics (5 atoms, 144 k-points, 1 k-point for the optics, 10 empty bands): 9 s on 4 vCPUs (AMD EPYC).", "Together these used 6.0 vCPU-minutes."]}}